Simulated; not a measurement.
{"formula": "Ti3GeO8", "space_group": "C222", "property": "Seebeck coefficient against doping and temperature", "of": {"carriers": "electrons"}, "method": {"name": "Boltzmann equation at a constant relaxation time, on HSE06's bands with spin–orbit coupling, as our own script fitted them to its levels and r²SCAN's", "program": "The DFT code and BoltzTraP2 26.3.1", "known_error": "In our only tests with gaps over 1 eV in r²SCAN, on three oxides and TiCoSb, whose gaps reach 2.2 eV, it fell short of all 14 measured coefficients, typically by a third."}, "notes": ["BoltzTraP2 interpolated the bands from 258 k-points that symmetry leaves distinct, and misses further points near the edges by about 1 meV.", "Each mass is that of one parabolic band with as many electrons and the same conductivity or Seebeck coefficient.", "While one sign of carrier conducts, the coefficient depends on how the relaxation time changes with energy, and not on its length. The second set of values has scattering in proportion to the density of states, which in doped crystals missed measurements by more, nearly always falling short, and sometimes had the wrong sign.", "The highest power factor is sought among the dopings of 10¹⁷ to 10²¹ per cm³ that give the coefficient the carriers' own sign, and leave the Fermi level within 0.5 eV of the gap.", "Doping only moves the Fermi level in the static crystal's bands, which is crude at 10²¹ per cm³. Phonon drag and polarons are left out, and whether the crystal can be so doped or so heated isn't calculated.", "The remaining notes are on the crystal's structure and ground state.", "The gap in r²SCAN is typically 20 to 30% too narrow, by our tests."], "caution": "Some of these results are doubtful; see the notes after them.", "values": {"net_doping_per_cm3": [1e+18, 1e+19, 1e+20, 1e+21], "seebeck_coefficient_microvolt_per_K": {"300 K": [-562, -366, -182, -44], "600 K": [-649, -451, -257, -82], "900 K": [-694, -495, -298, -114]}, "seebeck_coefficient_with_scattering_by_density_of_states_microvolt_per_K": {"300 K": [-496, -301, -131, -36], "600 K": [-603, -406, -218, -64], "900 K": [-656, -458, -263, -83]}, "seebeck_coefficient_by_axis_microvolt_per_K": {"a": {"300 K": [-564, -367, -183, -44], "600 K": [-650, -452, -257, -80], "900 K": [-693, -494, -297, -109]}, "b": {"300 K": [-505, -307, -114, 49], "600 K": [-570, -372, -176, -138], "900 K": [-700, -504, -323, -318]}, "c": {"300 K": [-564, -367, -184, -44], "600 K": [-650, -452, -258, -82], "900 K": [-695, -496, -299, -114]}}, "conductivity_over_relaxation_time_1e18_per_ohm_m_s": {"300 K": [0.029, 0.29, 2.8, 23], "600 K": [0.026, 0.26, 2.6, 22], "900 K": [0.024, 0.24, 2.3, 20]}, "conductivity_over_relaxation_time_by_axis_1e18_per_ohm_m_s": {"a": {"300 K": [0.042, 0.42, 4.1, 35], "600 K": [0.039, 0.39, 3.8, 33], "900 K": [0.035, 0.35, 3.5, 30]}, "b": {"300 K": [0.002, 0.019, 0.15, 0.18], "600 K": [0.001, 0.01, 0.085, 0.24], "900 K": [0.00073, 0.0072, 0.067, 0.54]}, "c": {"300 K": [0.042, 0.42, 4.1, 35], "600 K": [0.039, 0.39, 3.8, 34], "900 K": [0.035, 0.35, 3.5, 30]}}, "fermi_level_above_the_conduction_band_bottom_eV": {"300 K": [-0.1, -0.04, 0.03, 0.2], "600 K": [-0.26, -0.14, -0.02, 0.19], "900 K": [-0.44, -0.27, -0.08, 0.17]}, "conductivity_mass_in_electron_masses": {"300 K": [0.98, 0.99, 1.0, 1.2], "600 K": [1.1, 1.1, 1.1, 1.3], "900 K": [1.2, 1.2, 1.2, 1.4]}, "seebeck_mass_in_electron_masses": {"300 K": [1.7, 1.7, 1.8, 1.5], "600 K": [1.7, 1.7, 1.7, 1.4], "900 K": [1.6, 1.6, 1.6, 1.4]}, "highest_power_factor_over_relaxation_time_1e10_W_per_m_K2_s": {"300 K": 9.8, "600 K": 21, "900 K": 30}, "doping_at_that_power_factor_per_cm3": {"300 K": 2e+20, "600 K": 3e+20, "900 K": 5e+20}, "seebeck_coefficient_at_that_power_factor_microvolt_per_K": {"300 K": -140, "600 K": -161, "900 K": -172}, "gap_of_these_bands_eV": 3.96}, "structure": {"cell": {"a": 5.296, "b": 9.565, "c": 5.297}, "sites": [["Ti", "2a", 0, 0, 0], ["Ti", "4k", 0.25, 0.25, 0.7498], ["Ge", "2c", 0.5, 0, 0.5], ["O", "4g", 0, 0.2047, 0], ["O", "4h", 0, 0.301, 0.5], ["O", "8l", 0.2472, 0.4593, 0.7456]], "relaxed_in": "r²SCAN", "starting_structure": "a calculated one from the Alexandria database"}, "ground_state": {"method": "r²SCAN", "program": "dft", "energy_above_hull_meV_per_atom": 30, "magnetic_order": "none"}, "notes_on_the_results": {"notes": ["The bands are r²SCAN's, corrected by a fit to HSE06's own levels at 44 k-points. Near the edges the fit misses a point that is left out of it by about 4 meV, on average.", "The bands have a gap of 3.96 eV, against a gap of 2.78 eV in r²SCAN with spin–orbit coupling.", "Within 0.3 eV of their bottom, the conduction bands have minima at Γ (one valley).", "The values without an axis are for grains of all orientations side by side. It can conduct under 5% as well along b as it does at best, so the coefficient there is of little use."]}, "run_times": {"this_property": ["r²SCAN+SOC single point with band energies, 7 runs (12 atoms, 72 k-points): from 8 s (bands at 12 k-points) to 23 s (bands at 96 k-points) on 16 vCPUs (AMD EPYC), summing to 1.7 min.", "Gaussian-process model of a hybrid's correction to the bands, 3 runs: 2 to 3 s each on 4 vCPUs (Intel Xeon), summing to 8 s.", "HSE06+SOC single point with band energies, 2 runs (12 atoms, 36 k-points, light settings): 85 s (bands at 18 k-points) and 86 s (bands at 14 k-points) on 16 vCPUs (AMD EPYC).", "BoltzTraP2, band interpolation and Boltzmann transport (12 atoms, 24 bands, 258 irreducible k-points): 13 s on 4 vCPUs (Intel Xeon).", "BoltzTraP2, band interpolation and search for valleys (12 atoms, 24 bands, 258 irreducible k-points): 5 s on 4 vCPUs (Intel Xeon).", "Together these used 74 vCPU-minutes."]}}